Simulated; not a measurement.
{"material": "amorphous Sb₁₇Te₄₇Se₃₆", "nominal_atomic_percent": {"Sb": 17.0, "Se": 36.0, "Te": 47.0}, "how_its_cells_were_made": "A learned potential (a NEP) cooled 6 melts of about 100 atoms (starting temperature 1200 K) at 0.7 K/ps, under 0.3 GPa, and another, PET-MAD, annealed them. VASP, in r²SCAN+rVV10 without spin, then relaxed each glass's atoms and volume at 0 K. The melts were cooled under a load, which was chosen to bring six trial glasses near their measured densities. So fast a quench leaves more disorder than a real glass has, and the composition may really crystallise or unmix.", "cell": "Number 6 of 6. One cell's values scatter about the glass's.", "atoms_in_the_cell": {"Sb": 18, "Se": 37, "Te": 48}, "structure": {"method": "A learned potential's quench, last relaxed in r²SCAN+rVV10 by our DFT code.", "cubic_cell_side_angstrom": 15.12, "positions_angstrom": {"Sb": [[13.55, 13.19, 12.63], [7.19, 4.36, 9.96], [9.56, 12.41, 1.5], [11.27, 13.57, 9.25], [3.17, 4.64, 9.53], [12.88, 6.94, 13.65], [14.03, 3.3, 5.88], [6.89, 6.51, 13.91], [3.23, 6.7, 14.08], [13.11, 1.89, 13.64], [10.45, 2.47, 10.28], [4.72, 13.76, 14.02], [13.05, 11.85, 2.67], [11.04, 10.59, 6.02], [7.47, 12.93, 7.98], [5.05, 7.94, 2.28], [14.8, 12.47, 7.86], [7.08, 0.74, 11.74]], "Se": [[0.35, 4.03, 3.82], [9.55, 11.62, 8.84], [0.49, 5.17, 11.52], [7.26, 5.71, 1.3], [6.35, 12.07, 0.04], [2.96, 11.71, 9.0], [12.44, 7.93, 0.92], [3.32, 6.14, 1.59], [9.57, 4.5, 8.91], [4.39, 7.75, 4.98], [4.45, 13.96, 1.59], [0.79, 14.86, 7.85], [11.25, 8.98, 12.78], [5.46, 2.31, 2.02], [12.04, 1.72, 8.2], [0.27, 12.03, 5.27], [12.51, 13.35, 6.94], [12.41, 9.6, 3.92], [14.87, 5.26, 0.07], [10.99, 13.11, 3.7], [1.8, 9.12, 7.29], [8.1, 3.3, 12.16], [10.03, 8.29, 6.87], [4.92, 4.88, 13.34], [4.36, 0.24, 6.02], [12.17, 3.83, 11.7], [8.36, 0.33, 8.55], [13.22, 0.38, 11.54], [5.17, 8.49, 14.39], [6.02, 0.88, 14.09], [8.67, 0.48, 2.9], [9.36, 14.66, 12.55], [12.91, 11.9, 10.44], [7.93, 13.23, 5.43], [1.4, 3.44, 8.05], [11.72, 11.41, 0.48], [1.04, 13.1, 12.55]], "Te": [[6.16, 9.97, 7.41], [6.4, 9.28, 10.25], [8.88, 9.03, 14.98], [6.02, 12.95, 11.26], [8.33, 7.35, 10.19], [3.3, 8.05, 10.69], [2.67, 1.83, 4.8], [2.39, 11.25, 0.93], [2.26, 6.25, 4.66], [1.14, 2.35, 13.45], [4.96, 4.95, 7.33], [1.32, 6.55, 7.33], [7.49, 2.95, 5.31], [4.05, 13.98, 9.58], [6.02, 11.79, 4.42], [9.8, 6.43, 1.35], [8.4, 11.55, 13.71], [15.01, 9.47, 5.57], [3.33, 9.97, 3.35], [8.38, 9.86, 2.49], [7.6, 8.01, 6.14], [2.02, 2.06, 0.97], [10.05, 1.1, 6.64], [0.07, 9.71, 1.06], [0.12, 8.99, 13.46], [7.98, 2.79, 2.01], [1.93, 14.15, 1.34], [2.24, 0.29, 11.67], [13.1, 9.42, 7.67], [10.04, 1.48, 14.1], [12.76, 5.88, 6.09], [10.59, 5.04, 14.16], [4.3, 2.31, 10.72], [5.04, 3.75, 4.12], [6.18, 2.48, 7.86], [14.47, 3.69, 9.79], [2.32, 10.68, 11.32], [14.17, 6.3, 2.19], [3.7, 12.97, 5.57], [11.11, 3.92, 2.87], [0.46, 7.59, 10.59], [13.83, 14.71, 0.43], [0.34, 0.17, 5.35], [10.97, 8.38, 10.35], [14.57, 1.74, 2.16], [10.27, 5.07, 5.22], [12.17, 1.73, 4.33], [10.81, 0.18, 1.35]]}}, "density": {"method": "The volume that VASP's r²SCAN+rVV10 gave after the learned potential's quench.", "known_error": "It was about 4% under the measured density in 32 chalcogenide glasses and films.", "g_per_cm3": 5.4}, "thermal_conductivity": {"method": "Calculated by the harmonic theory of Allen and Feldman, in r²SCAN+rVV10 without spin, by our plane-wave PAW DFT code. That relaxed the cell's atoms again at its volume, to 0.003 eV/Å, and found its force constants by perturbation theory, at 300 eV and Γ. They were interpolated to 4×4×4 wavevectors. The long-ranged forces of the Born charges are left out in this cell, where the filled and empty levels at that k-point, which may be a defect's, lie within 0.5 eV, and the levels there are smeared by 0.05 eV. A mode's diffusivity sums its couplings to the others by the heat flux, and we gave that sum's delta function a Gaussian's standard deviation of 0.27 meV, which is four spacings of the lower half of the modes. The modes have Bose–Einstein statistics, and the structure is frozen at every temperature. Anharmonicity, the long free paths of sound waves, any electrons' heat and a film's interfaces are left out.", "known_error": "It usually reads low, and it failed its check on changes. For about 35 chalcogenide glasses and films at room temperature, it gave a median of about 0.75 of the measured value, and 0.6 to 1.15 for eight in ten. Most bulk selenides read about 0.7, as did Ge₂Sb₂Te₅, the best-measured film, while one laboratory's films and two Te-rich glasses mostly read high. It followed the changes among bulk Ge–Ga–Se glasses, but among like tellurides it did worse than assuming none. Other temperatures are unchecked, and many such glasses soften or crystallise below 600 K.", "at_300_k_w_per_m_k": 0.145, "along_x_y_and_z_at_300_k_w_per_m_k": [0.157, 0.144, 0.136], "by_temperature_w_per_m_k": {"100 K": 0.136, "150 K": 0.142, "200 K": 0.144, "250 K": 0.145, "300 K": 0.145, "400 K": 0.146, "500 K": 0.146, "600 K": 0.146}}, "run_times": ["r²SCAN+rVV10 relaxation, perturbation theory and Allen–Feldman sums in our DFT code (103 atoms): 3,553 s on 16 vCPUs (AMD EPYC)."]}